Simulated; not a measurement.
{"formula": "Ba3SbN", "space_group": "P6_3/mmc", "property": "surface energy and band edges", "of": {"face": "(1 0 -1 1)", "termination": "half a plane of N, with 2 Ba at 0.42 Å beneath it as cut"}, "method": {"name": "r²SCAN+rVV10 on a slab, with HSE06 for the band edges that are marked so", "program": "dft", "known_error": "In our tests on ten faces, ionisation energies were on average 0.4 eV off in HSE06 and 0.8 in r²SCAN, and up to 1.1 and 1.7 too low (MgO), and seven faces' affinities 0.3 and 0.4 eV off on average, and up to 0.9 and 1.2; the surface energy is untested."}, "notes": ["The band edges are the crystal's own, and leave out the face's states in the gap.", "The cut leaves half of one plane on each side, and a face that ends in a whole plane can have very different values.", "The cut breaks 14.3 Ba–Sb (3.77 to 4.01 Å) and 4.3 Ba–N (2.67 Å) bonds per nm², for the two new faces together.", "The slab is bare and stoichiometric. A learned potential (PET-OMat) chose its cut and starting positions, from which r²SCAN+rVV10 relaxed it, with its middle held. A reconstruction may have been missed.", "The values leave out spin–orbit coupling.", "The remaining notes are on the crystal's structure and ground state.", "Without spin–orbit coupling, a narrow gap in r²SCAN+rVV10 of a compound of Sb, Te, Hg or Tl can be too wide as well as too narrow."], "caution": "Some of these results are doubtful; see the notes after them.", "structure": {"cell": {"a": 7.529, "c": 6.627}, "sites": [["Ba", "6h", 0.8396, 0.6792, 0.25], ["Sb", "2c", "1/3", "2/3", 0.25], ["N", "2a", 0, 0, 0]], "relaxed_in": "r²SCAN+rVV10", "starting_structure": "a calculated one from the Materials Project", "slab": {"atoms": 100, "thickness_A": 23.2, "surface_cell": {"a": 10.03, "b": 14.63, "gamma": 72.6}}}, "values": {"surface_energy_J_per_m2": 0.76, "ionisation_energy_eV": 2.42, "electron_affinity_eV": 1.37, "ionisation_energy_hse06_eV": 2.53, "electron_affinity_hse06_eV": 1.1, "gap_at_face_eV": 0.71, "empty_surface_states_below_conduction_bottom_eV": 0.34, "tensile_surface_stress_averaged_over_directions_N_per_m": 0.4, "outer_atoms_move_out_from_slab_middle_A": {"N": 0.12}}, "ground_state": {"method": "r²SCAN+rVV10", "program": "dft", "energy_above_hull_meV_per_atom": 0, "magnetic_order": "none"}, "notes_on_the_results": {"notes": ["Another cut of this face, which the learned potential puts about as low or lower, wasn't calculated to the end or failed a check.", "The remaining notes are on the crystal's structure and ground state.", "Learned potentials relaxed some other structures of this formula and put them higher, and DFT didn't calculate them, so one may still be lower."]}, "run_times": {"this_property": ["The learned potential PET-OMat, first guess at the structure, which DFT may not use (10 atoms): 13 s on 4 vCPUs (Intel Xeon).", "The learned potential PET-OMat, screening and relaxations of candidate slabs, 3 runs (at most 128 atoms): from 40 s (1 face) to 4.1 min (12 faces) on 16 vCPUs (Intel Xeon), summing to 6.0 min.", "r²SCAN+rVV10 relaxation in a fixed cell, 6 runs (cell with vacuum): from 14 s (20 atoms, 9 k-points, 5 steps) to 3.1 min (100 atoms, 6 k-points, 7 steps) on 16 vCPUs (AMD EPYC), summing to 6.2 min.", "r²SCAN+rVV10 single point, 12 runs: from 10 s (30 atoms, 6 k-points, cell with vacuum) to 3.8 min (50 atoms, 48 k-points, cell with vacuum) on 16 vCPUs (AMD EPYC), summing to 9.8 min.", "r²SCAN+rVV10 single point, 4 runs: from 9 s (10 atoms, 135 k-points) to 21 s (10 atoms, 120 k-points) on 4 vCPUs (AMD EPYC), summing to 59 s.", "r²SCAN+rVV10 single point with band energies, 3 runs (cell with vacuum): from 37 s (30 atoms, 20 k-points, bands at 16 k-points) to 4.4 min (100 atoms, 6 k-points, bands at 14 k-points) on 16 vCPUs (AMD EPYC), summing to 6.0 min.", "r²SCAN+rVV10 single point with band energies, 2 runs (10 atoms, bands at 1 k-point): 10 s (4×4×4 k-mesh) and 10 s (36 k-points) on 4 vCPUs (AMD EPYC).", "HSE06 single point with band energies (10 atoms, 4×4×4 k-mesh, bands at 2 k-points): 32 s on 16 vCPUs (AMD EPYC).", "HSE06 single point, 3 runs (cell with vacuum): from 31 s (20 atoms, 9 k-points) to 4.5 min (60 atoms, 4 k-points) on 16 vCPUs (AMD EPYC), summing to 6.3 min.", "Together these used 9.4 vCPU-hours.", "These runs were for 4 cuts of its faces together."]}}